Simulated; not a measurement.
{"formula": "Pd3Ag", "space_group": "Pm-3m", "property": "a calculation that gave no result", "of": {"calculation": "the spins' linear response", "settings": {"transition": "Curie", "functional": "r2SCAN"}}, "method": {"name": "the spins' linear response, for the crystal as relaxed in r²SCAN", "program": "dft"}, "caution": "The crystal's structure or ground state is in some doubt; see the notes after the results.", "structure": {"cell": {"a": 3.953}, "sites": [["Pd", "3c", 0, 0.5, 0.5], ["Ag", "1a", 0, 0, 0]], "relaxed_in": "r²SCAN", "starting_structure": "a calculated one from the Alexandria database"}, "ground_state": {"method": "r²SCAN", "program": "dft", "energy_above_hull_meV_per_atom": 10, "magnetic_order": "ferromagnetic", "kind_of_order_is_decided_in_this_method": false}, "notes_on_the_results": {"notes": ["The calculation in r²SCAN gave no ordering temperature. On the response's finer mesh some of its spins lose over half of their moment, which makes it another magnetic state, so there are no values.", "The remaining notes are on the crystal's structure and ground state.", "Learned potentials relaxed some other structures of this formula and put them higher, and DFT didn't calculate them, so one may still be lower.", "The magnetic order is undecided, since the lowest states are too close to rank with confidence. DFT often gives a metal weak moments that the real one lacks, so this one's may not be real."]}, "run_times": {"this_calculation": ["r²SCAN single point (4 atoms, 256 k-points, spin-polarised, light settings): 8 s on 4 vCPUs (Intel Xeon).", "r²SCAN single point with exchange couplings (4 atoms, 1,458 k-points, spin-polarised): 12 min on 4 vCPUs (AMD EPYC).", "Together these used 48 vCPU-minutes."]}}